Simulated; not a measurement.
{"formula": "BaSrYWO6", "space_group": "P-1", "property": "band gap", "method": {"name": "HSE06, without phonons or spin–orbit coupling", "program": "dft", "known_error": "In our one test on a magnet of a 4d or 5d metal HSE06's gap was about 2 eV wider than the measured one, and in 44 magnetic insulators of 3d metals it missed by 0.7 eV on average."}, "notes": ["Those differ slightly, which adds to the error of any difference between the runs, and can by itself fail a check.", "Whether the gap is direct is judged in the zone of the magnetic cell, which is twice as large as the crystal's primitive cell and folds its bands.", "Spin–orbit coupling, which is left out, may change this gap.", "An atomic sphere holds only a third to three quarters of a 4d or 5d ion's spin.", "The remaining notes are on the crystal's structure and ground state.", "The gap in r²SCAN+U may be too narrow, but a U on Mo or W can also open a gap in a crystal that is really a metal.", "The magnetic orders were compared without spin–orbit coupling, which is strong on W, and can change which is lowest.", "r²SCAN+U can choose the wrong magnetic order, or give one to a crystal that really has none.", "A U can give moments to a compound with one d electron that really has none, as it does the metal SrVO₃, and VO₂, whose ions really pair."], "caution": "Some of these results are doubtful; see the notes after them.", "values": {"band_gap_eV": 1.2, "gap_type": "indirect", "least_direct_gap_eV": 1.24, "band_gap_with_spin_orbit_eV": null, "sizes_of_the_largest_moments_within_atomic_spheres_μB": {"W": 0.41}}, "structure": {"cell": {"a": 5.879, "b": 5.874, "c": 8.397, "alpha": 90.49, "beta": 90.01, "gamma": 90.19}, "sites": [["Ba", "2i", 0.0113, 0.4962, 0.2524], ["Sr", "2i", 0.4807, 1.005, 0.7522], ["Y", "1a", 0, 0, 0], ["Y", "1h", 0.5, 0.5, 0.5], ["W", "1b", 0, 0, 0.5], ["W", "1e", 0.5, 0.5, 0], ["O", "2i", 0.0382, 0.0356, 0.7375], ["O", "2i", 0.2131, 0.7366, 0.512], ["O", "2i", 0.2421, 0.7002, 0.9894], ["O", "2i", 0.2591, 0.1975, 0.4641], ["O", "2i", 0.2985, 0.2266, 0.0363], ["O", "2i", 0.5201, 0.5554, 0.2374]], "relaxed_in": "r²SCAN+U (U = 3 eV on W)", "starting_structure": "a calculated one from the Materials Project"}, "ground_state": {"method": "r²SCAN+U", "program": "dft", "energy_above_hull_meV_per_atom": 28, "band_gap_eV": 1.33, "band_gap_with_spin_orbit_eV": 1.3, "magnetic_order": "antiferromagnetic"}, "notes_on_the_results": {"notes": ["HSE06 can hold up moments and open a false gap in a compound of a 4d or 5d metal that is really a metal, as many ruthenates and molybdates are.", "HSE06 with spin–orbit coupling isn't set up here for magnets. The change that the coupling makes in r²SCAN+U would leave a gap of 1.17 eV, but what it does to this partly filled shell there needn't hold in HSE06.", "The remaining notes are on the crystal's structure and ground state.", "The lowest calculated mixture of competing phases rests on the fitted energy of W, with which that metal's compounds are usually off by 0.1 eV for each of its atoms, and seldom by over 0.3. Alloys and other metal-rich compounds of W are left out in r²SCAN+U, and one of them might lower the mixture."]}, "run_times": {"this_property": ["HSE06 single point with band energies (40 atoms, 12 k-points, bands at 6 k-points, spin-polarised): 1.9 min on 32 vCPUs (AMD EPYC).", "PBEsol+U single point, 2 runs (40 atoms, 8 k-points, spin-polarised): 18 to 27 s each on 4 vCPUs.", "PBEsol+U search for the lowest filling of the orbitals (40 atoms, 8 k-points, spin-polarised, light settings): 2.4 min on 16 vCPUs (Intel Xeon).", "HSE06 single point with band energies (40 atoms, 12 k-points, bands at 6 k-points, spin-polarised): 11 min on 32 vCPUs (AMD EPYC).", "Together these used 7.4 vCPU-hours."]}}